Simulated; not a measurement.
{"formula": "K3YU2Te6", "space_group": "C2/m", "property": "relaxed structure and formation energy", "method": {"name": "r²SCAN+rVV10", "program": "dft", "known_error": "On compounds of Pa to Cm in our tests, with or without rVV10, it missed over 50 measured formation enthalpies by 0.07 to 0.08 eV per atom and 147 volumes by 2.2% on average. Its competing phases and elements may have used any of our builds. Put on one zero, their energies agreed within 0.13 meV per atom in nine of ten, but about one magnetic run in fifty ended in another state."}, "notes": ["A learned potential took the relaxation's first steps, and DFT finished it. No distortion of lower symmetry was looked for, except any that an order of spins or orbitals brings, so the crystal may be unstable against one.", "The values with spin–orbit coupling rest on a further run, with no atom moved and the spins started along c. All the others leave it out. With Pa to Cm we haven't tested the coupling's effect on the formation energy against measurement, and it can differ much between functionals and between programs.", "The hull is built from a list of measured and predicted phases of these elements, in the same method. Most of those were relaxed by a learned potential and then loosely by DFT, which in a few left the potential's cell as it was.", "In our tests the cohesive energies of 22 transition metals missed by 0.4 eV per atom on average, and a compound carries its elements' errors in proportion.", "In our tests the cohesive energies of Th to Cm missed by up to 1 eV per atom.", "A label such as K1 counts that element's sites, in the structure's order.", "The formation energy is relative to bcc K, hcp Y (ferromagnetic in r²SCAN+rVV10, unlike the real metal; the moments lower that metal by about 40 meV per Y atom), α-U and trigonal Te.", "Our list of phases has no other structure of this formula, so none was compared.", "A partly filled 5f shell has several states in r²SCAN, and a calculation can end in one that is up to 0.1 eV per atom above the lowest, with another gap and another ranking of the magnetic orders.", "The moments on uranium are the spins alone, without the orbital moment, which opposes the spin and is usually as large or larger. The real moments on uranium, and their order, may be quite different, or they may vanish.", "Uranium has no stable isotope, so this crystal is radioactive.", "Its two gaps alone don't show whether spin–orbit coupling has inverted the bands.", "With spin–orbit coupling a gap in r²SCAN+rVV10 is usually too narrow, unless the bands are inverted, so it needn't be nearer the real one than the gap without.", "r²SCAN+rVV10 can choose the wrong magnetic order, or give one to a crystal that really has none."], "caution": "Some of these results are doubtful; see the notes after them.", "values": {"formation_energy_eV_per_atom": -1.386, "energy_above_hull_meV_per_atom": 2, "cohesive_energy_eV_per_atom": 4.23, "band_gap_eV": 0.32, "gap_is_direct": false, "least_direct_gap_eV": 0.36, "density_g_per_cm3": 5.5, "volume_Å3_per_atom": 36.4, "magnetic_order": "ferromagnetic", "kind_of_order_is_decided_in_this_method": false, "net_moment_μB_per_formula_unit": 6.0, "formation_energy_with_spin_orbit_eV_per_atom": -1.358, "band_gap_with_spin_orbit_eV": 0.15, "dimensions_of_bonding": 3, "is_polar": false, "nearest_neighbours_Å": {"Y–Te": 3.11, "U–Te": 3.18, "K–Te": 3.48}, "neighbours": {"K1": "6 Te (4 at 3.48 and 2 at 3.54 Å) [KTe₆ octahedron, angles 80 to 100°]", "K2": "6 Te (2 at 3.48, 2 at 3.49 and 2 at 3.52 Å) [KTe₆ octahedron, angles 80 to 99°]", "Y": "6 Te at 3.11 Å [YTe₆ octahedron]", "U": "6 Te at 3.18 Å [UTe₆ octahedron, angles 86 to 93°]", "Te1": "1 Y at 3.11 Å, 2 U at 3.18 Å and 3 K (2 at 3.49 and 1 at 3.54 Å)", "Te2": "1 Y at 3.11 Å, 2 U at 3.18 Å and 3 K (2 at 3.48 and 1 at 3.52 Å)"}, "lowest_mixture_of_other_formulas": [{"formula": "KUTe2", "space_group": "R-3m", "share_of_atoms": 0.667, "formation_energy_eV_per_atom": -1.249, "structure_is_from": "Alexandria"}, {"formula": "KYTe2", "space_group": "R-3m", "share_of_atoms": 0.333, "formation_energy_eV_per_atom": -1.666, "structure_is_from": "the Materials Project"}], "energy_above_that_mixture_meV_per_atom": 2}, "structure": {"cell": {"a": 7.889, "b": 13.664, "c": 8.522, "beta": 107.98}, "sites": [["K", "2a", 0, 0, 0], ["K", "4g", 0, 0.3312, 0], ["Y", "2d", 0, 0.5, 0.5], ["U", "4h", 0, 0.1664, 0.5], ["Te", "4i", 0.2462, 0, 0.7166], ["Te", "8j", 0.235, 0.3369, 0.7159]], "relaxed_in": "r²SCAN+rVV10", "before_relaxation": {"source": "a calculated one from the Alexandria database", "space_group": "C2/m", "cell": {"a": 7.795, "b": 13.503, "c": 8.689, "beta": 107.4}, "sites": [["K", "2a", 0, 0, 0], ["K", "4g", 0, 0.333, 0], ["Y", "2d", 0, 0.5, 0.5], ["U", "4h", 0, 0.1667, 0.5], ["Te", "4i", 0.239, 0, 0.7112], ["Te", "8j", 0.2361, 0.3344, 0.7113]]}}, "notes_on_the_results": {"notes": ["Through its 6 Te, Y shares edges with 6 U. Through its 6 Te, U shares edges with 3 Y and 3 U. That count leaves out K.", "The magnetic order is undecided, since the lowest states are too close to rank with confidence.", "The magnetic order is in doubt, since the runs that ranked the orders may have filled the orbitals differently.", "The band gap is indirect, from a point near k = (0.6, 0, −0.31) to the zone-boundary point k = (0, 1, 0). Both edges of the gap belong to the majority spin. The least direct gap within one spin lies at the zone-boundary point k = (0, 1, 0). Here k is in the reciprocal axes of the conventional cell.", "In r²SCAN+rVV10, a gap as narrow as this crystal's is often half the real one, or less.", "A run with spin–orbit coupling can settle in several states, so it was started both afresh and from the saved density of a run without the coupling. The start from the density gives the values with the coupling, since it ended 13 meV per uranium atom below the fresh start, which had a gap of 0.07 eV. These starts can't rule out a still lower state. Each run that read the density was on the DFT code, and its time includes a repeat of the run that saved it."]}, "run_times": {"relaxation_and_ground_state": ["The learned potential PET-OMat, first guess at the structure, which DFT may not use (12 atoms): 10 s on 4 vCPUs (AMD EPYC).", "r²SCAN+rVV10 single point, 4 runs (12 atoms, spin-polarised): from 2.4 min (30 k-points, light settings) to 8.8 min (3×3×3 k-mesh) on 4 vCPUs (Intel Xeon), summing to 23 min.", "r²SCAN+rVV10 single point, 13 runs (spin-polarised): from 44 s (12 atoms, 36 k-points, light settings) to 62 min (24 atoms, 48 k-points) on 16 vCPUs, summing to 2.3 h.", "r²SCAN+rVV10 relaxation, with its SCF unconverged, 8 runs (spin-polarised): from 2.9 min (12 atoms, 48 k-points) to 13 min (24 atoms, 64 k-points) on 16 vCPUs, summing to 67 min.", "r²SCAN+rVV10 relaxation (12 atoms, 48 k-points, spin-polarised, 9 steps): 13 min on 16 vCPUs (AMD EPYC).", "r²SCAN+rVV10 relaxation, 10 runs (spin-polarised): from 13 min (12 atoms, 100 k-points, 2 steps) to 47 min (24 atoms, 64 k-points, 4 steps) on 32 vCPUs (Intel Xeon), summing to 5.3 h.", "r²SCAN+rVV10 single point (12 atoms, 30 k-points, light settings): 17 s on 4 vCPUs (Intel Xeon).", "r²SCAN+rVV10 single point, 4 runs (24 atoms, 18 k-points, spin-polarised, light settings): 45 s to 1.8 min each on 16 vCPUs, summing to 5.1 min.", "r²SCAN+rVV10 single point, with its SCF unconverged (24 atoms, 15 k-points, spin-polarised, light settings): 1.7 min on 16 vCPUs (AMD EPYC).", "r²SCAN+rVV10 single point with band energies, 3 runs (12 atoms, spin-polarised): from 7.7 min (30 k-points, bands at 15 k-points) to 17 min (100 k-points, bands at 86 k-points) on 16 vCPUs (Intel Xeon), summing to 41 min.", "r²SCAN+rVV10+SOC single point with band energies, 4 runs (12 atoms, 30 k-points): from 3.5 min (bands at 15 k-points) to 25 min (with a search for the band edges over many further k-points) on 16 vCPUs, summing to 55 min.", "Together these used 256 vCPU-hours."]}}